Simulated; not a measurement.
{"formula": "Sr2Au6Al3", "space_group": "R-3c", "property": "relaxed structure and formation energy", "method": {"name": "r²SCAN", "program": "our DFT code", "known_error": "On alloys and other crystals with few anions or none in our tests, it missed measured formation enthalpies by 0.05 eV per atom and volumes by 1.5% on average. Its competing phases and elements may have used any of our builds. Put on one zero, their energies agreed within 0.13 meV per atom in nine of ten, but about one magnetic run in fifty ended in another state."}, "notes": ["A learned potential took the relaxation's first steps, and DFT finished it. No distortion of lower symmetry was looked for, except any that an order of spins or orbitals brings, so the crystal may be unstable against one.", "The values with spin–orbit coupling rest on a further run, with no atom moved. All the others leave it out. In our tests on six compounds, our DFT code and VASP differed by 0.01 eV per atom on average in the coupling's effect on the formation energy.", "The hull is built from a list of measured and predicted phases of these elements, in the same method. Most of those were relaxed by a learned potential and then loosely by DFT, which in a few left the potential's cell as it was.", "In our tests the cohesive energies of 22 transition metals missed by 0.4 eV per atom on average, and a compound carries its elements' errors in proportion.", "The states at the Fermi level are averaged over about 0.1 eV.", "The formation energy is relative to fcc Sr (ferromagnetic in r²SCAN, unlike the real metal; the moments lower that metal by about 8 meV per Sr atom), fcc Au and fcc Al.", "Our list of phases has no other structure of this formula, so none was compared."], "structure": {"cell": {"a": 8.477, "c": 21.828}, "sites": [["Sr", "12c", 0, 0, 0.089], ["Au", "36f", 0.0213, 0.3748, 0.3482], ["Al", "18e", 0.1925, 0, 0.25]], "relaxed_in": "r²SCAN", "before_relaxation": {"source": "a guess, made by putting other elements into another crystal's structure, and relaxing or resizing it with learned potentials", "space_group": "R-3c", "cell": {"a": 8.473, "c": 21.844}, "sites": [["Sr", "12c", 0, 0, 0.0906], ["Au", "36f", 0.0188, 0.3733, 0.348], ["Al", "18e", 0.1912, 0, 0.25]]}}, "values": {"formation_energy_eV_per_atom": -0.702, "energy_above_hull_meV_per_atom": 0, "cohesive_energy_eV_per_atom": 3.88, "band_gap_eV": 0.0, "states_at_fermi_level_per_eV_per_atom": 0.38, "unenhanced_sommerfeld_coefficient_mJ_per_K2_per_mol_of_atoms": 0.91, "density_g_per_cm3": 10.55, "volume_Å3_per_atom": 20.58, "magnetic_order": "none", "formation_energy_with_spin_orbit_eV_per_atom": -0.718, "band_gap_with_spin_orbit_eV": 0.0, "states_at_fermi_level_with_spin_orbit_per_eV_per_atom": 0.38, "dimensions_of_bonding": 3, "is_polar": false, "nearest_neighbours_Å": {"Au–Al": 2.6, "Sr–Au": 3.26}, "neighbours": {"Sr": "12 Au at 3.26 to 3.64 Å, 6 Al (3 at 3.58 and 3 at 3.87 Å) and 1 Sr at 3.89 Å", "Au": "3 Al (1 at 2.60, 1 at 2.62 and 1 at 2.78 Å), 4 Au (2 at 2.92, 1 at 2.95 and 1 at 3.00 Å) and 4 Sr at 3.26 to 3.64 Å", "Al": "6 Au (2 at 2.60, 2 at 2.62 and 2 at 2.78 Å), 2 Al at 2.83 Å and 2 Sr at 3.58 Å"}, "lowest_mixture_of_other_formulas": [{"formula": "SrAu3Al2", "space_group": "Pnma", "share_of_atoms": 0.818, "formation_energy_eV_per_atom": -0.698, "structure_is_from": "the Materials Project"}, {"formula": "SrAu2", "space_group": "Imma", "share_of_atoms": 0.091, "formation_energy_eV_per_atom": -0.793, "structure_is_from": "the Materials Project"}, {"formula": "SrAu5", "space_group": "P6/mmm", "share_of_atoms": 0.091, "formation_energy_eV_per_atom": -0.482, "structure_is_from": "the Materials Project"}], "energy_above_that_mixture_meV_per_atom": -15}, "notes_on_the_results": {"notes": ["The relaxed crystal is itself among the listed phases, one built by analogy with a form of Sr₂Au₆Ga₃.", "No lower state came from starting with parallel spins."]}, "run_times": {"relaxation_and_ground_state": ["The learned potential PET-MAD, first guess at the structure, which DFT may not use (22 atoms): 19 s on 4 vCPUs (AMD EPYC).", "Our DFT code, r²SCAN single point, 2 runs (22 atoms): 22 s (3×3×3 k-mesh, spin-polarised) and 33 s (108 k-points, light settings) on 4 vCPUs (Intel Xeon).", "Our DFT code, r²SCAN single point, 3 runs (22 atoms): from 20 s to 26 s (both of those: 108 k-points, spin-polarised, light settings) on 16 vCPUs (Intel Xeon), summing to 70 s.", "Our DFT code, r²SCAN relaxation (22 atoms, 108 k-points, 5 steps): 34 s on 16 vCPUs (Intel Xeon).", "Our DFT code, r²SCAN single point with band energies (22 atoms, 100 k-points, bands at 65 k-points): 32 s on 16 vCPUs (Intel Xeon).", "Our DFT code, r²SCAN single point with density of states (22 atoms, 50 k-points, 400-point k-mesh for the density of states): 24 s on 16 vCPUs (Intel Xeon).", "Our DFT code, r²SCAN+SOC single point with density of states (22 atoms, 50 k-points, 400-point k-mesh for the density of states): 75 s on 16 vCPUs (Intel Xeon).", "Together these used 68 vCPU-minutes."]}}